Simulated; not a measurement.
{"formula": "ZnMn3F8", "space_group": "C222", "property": "magnetic ordering temperature, exchange couplings and magnons", "method": {"name": "r²SCAN+U (U = 1.7 eV on Mn) fit to collinear orders' energies, with a classical Monte Carlo", "program": "The DFT code and UppASD 6.0.2", "known_error": "On oxides and fluorides with a U it was mostly too low, and came within a quarter of the measured ordering temperature for 7 of 9 in our first test but only 1 of 11 in a second, where it gave 0.1 to 2 times the measured one, and it was far too high for a ferromagnetic iodide."}, "notes": ["These values belong to the calculated collinear order, which may well not be the real one, and another order would have others.", "The couplings are from the energies of collinear orders, with the relaxed crystal held. 14 runs were made, in cells of up to 24 atoms. The k-meshes have 32 to 72 points.", "The model leaves out anisotropy, which can hold a collinear order against a small gain.", "The Curie–Weiss temperature is much rougher than an ordering temperature, and can have the wrong sign where couplings compete.", "A coupling's neighbours are the number of such pairs that an atom of its first site has, on average.", "With the same couplings, quantum spins S would have mean-field and Curie–Weiss temperatures (S + 1)/S times as large as these classical ones.", "With a U the couplings and magnons may still be too strong. Classical spins order too low, which can hide that in the temperature.", "An element's sites are numbered as they come in the structure.", "The remaining notes are on the crystal's structure and ground state.", "In our tests on five chlorides and bromides, the gap in r²SCAN with a U was up to 1.5 eV too narrow. We have tested no fluoride, whose gap may be several eV too narrow.", "r²SCAN+U can choose the wrong magnetic order, or give one to a crystal that really has none."], "caution": "Some of these results are doubtful; see the notes after them.", "structure": {"cell": {"a": 5.61, "b": 9.978, "c": 6.242}, "sites": [["Zn", "2a", 0, 0, 0], ["Mn", "2d", 0, 0, 0.5], ["Mn", "4k", 0.25, 0.25, 0.2466], ["F", "4g", 0, 0.2066, 0], ["F", "4h", 0, 0.2136, 0.5], ["F", "8l", 0.2346, 0.0348, 0.2411]], "relaxed_in": "r²SCAN+U (U = 1.7 eV on Mn)", "starting_structure": "a calculated one from the Alexandria database"}, "values": {"curie_temperature_K": null, "mean_field_temperature_K": null, "curie_weiss_temperature_K": -18, "model_keeps_the_order": false, "magnon_bandwidth_meV": null, "mean_spins_with_what_they_induce_μB": {"Mn1": 5.0, "Mn2": 5.0}, "chief_couplings": [{"pair": "Mn1–Mn2", "distance_Å": 3.27, "neighbours": 4, "spins": "half opposed", "J_meV": 1.43}, {"pair": "Mn2–Mn2", "distance_Å": 4.16, "neighbours": 2, "spins": "opposed", "J_meV": -3.26}, {"pair": "Mn2–Mn2", "distance_Å": 4.23, "neighbours": 2, "spins": "opposed", "J_meV": -3.15}]}, "measured": ["Measured on Mn0.75Zn0.25F2 (alloy, rutile, P42/mnm): Curie-Weiss temperature -76.5 K (Curie-Weiss fit 76-295 K, magnetic susceptibility)."], "ground_state": {"method": "r²SCAN+U", "program": "dft", "energy_above_hull_meV_per_atom": 82, "magnetic_order": "ferrimagnetic", "kind_of_order_is_decided_in_this_method": false}, "notes_on_the_results": {"notes": ["They are fitted to E = −Σ J e·e over pairs of unit vectors, so a positive J favours parallel spins. There are 7 couplings, out to 5.6 Å, which take in those of longer bonds. Of the couplings, 4 are too small to tell from none, and taken as none. The fit misses the energies by 0.04 meV per spin, where those energies span 10 meV per spin.", "All of one atom's couplings add up to: Mn1 0.00, Mn2 +12.8 meV. In such a sum each counts as positive where it favours this order. In the model, parallel spins lie 6.6 meV per spin above this order, with the structure held.", "Cooled in UppASD, the model ends in a spiral or canted state, 0.22 meV per spin below this order. That gain is 4.8% of the cooled state's energy. In that state the Mn1–Mn2 pairs at 3.27 Å that are opposed in this order have a mean cosine of +0.23, and the Mn1–Mn2 pairs at 3.27 Å that are parallel in this order have a mean cosine of +0.23.", "In a classical Monte Carlo (UppASD) the cooled state orders at 11 K, against 50 K in mean field. Since that state isn't the collinear order that was calculated, neither of its temperatures is given as a value. In a ferrimagnet the Curie–Weiss temperature describes only the susceptibility far above the transition, and says little about the transition itself.", "The remaining notes are on the crystal's structure and ground state.", "The magnetic order is undecided, since the lowest states are too close to rank with confidence.", "The gap depends on the order: in r²SCAN+U and on the same k-points, another state, with opposed spins and no net moment, has a gap that is 0.13 eV wider."]}, "run_times": {"this_property": ["r²SCAN+U single point, 7 runs (spin-polarised): from 17 s (12 atoms, 72 k-points) to 35 s (24 atoms, 32 k-points) on 4 vCPUs (AMD EPYC), summing to 2.8 min.", "r²SCAN+U single point, 7 runs (24 atoms, spin-polarised): from 11 s (32 k-points) to 20 s (36 k-points) on 16 vCPUs, summing to 1.7 min.", "UppASD, classical Heisenberg Monte Carlo temperature scan with the model's ground state (3 spins and 8 couplings per cell, supercells of some thousands of spins): 48 s on 16 vCPUs (AMD EPYC).", "Together these used 51 vCPU-minutes."]}}